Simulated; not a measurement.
{"formula": "Sr2PdCu4Ga3", "space_group": "P-4m2", "property": "optical response and colour of a metal", "method": {"name": "r²SCAN", "program": "dft", "known_error": "In our tests on 21 metals, its reflectance near 633 nm missed the measured one by 4 percentage points in the median, but by 19 to 28 in copper, TiN and AuAl₂, and in an earlier test by 38 in VN."}, "notes": ["The spectrum is that of independent particles, without local fields or spin–orbit coupling. The free electrons' damping isn't calculated, but taken as 0.1 eV. The transitions between bands are smeared by 0.1 eV, and their lifetimes, which would smooth peaks and dips, are left out.", "A reflectance is a flat surface's at normal incidence, and the colour is that of its mirror reflection in daylight. They and ε are means over polarisations. The film is free-standing and has that mean ε, and the sunlight is AM1.5G. The sphere is far smaller than the wavelength, and a value for a range is a mean over photon energy.", "r²SCAN puts the filled d bands of Cu too high, so any transitions from them begin too low, in a true metal by some tenths of an eV.", "The lowest plasmon is taken as the first energy at which ε₁ rises through zero with an ε₂ under 2, or under 5 if that zero is sharp. The strongest peak of energy loss can lie far higher. Over 8 eV ε₁ often grazes zero, so the plasmon can be many eV wide, and another zero could have counted. Its energy hasn't been tested against measurement."], "structure": {"cell": {"a": 4.275, "c": 10.206}, "sites": [["Sr", "2g", 0, 0.5, 0.2484], ["Pd", "1a", 0, 0, 0], ["Cu", "1c", 0.5, 0.5, 0.5], ["Cu", "1d", 0, 0, 0.5], ["Cu", "2g", 0, 0.5, 0.8636], ["Ga", "1b", 0.5, 0.5, 0], ["Ga", "2g", 0, 0.5, 0.6177]], "relaxed_in": "r²SCAN", "starting_structure": "a calculated one from the Alexandria database"}, "values": {"unscreened_plasma_energy_of_free_electrons_eV": 5.13, "least_unscreened_plasma_energy_over_polarisations_eV": 3.95, "polarisation_of_plasmon_and_onset": "across c", "lowest_plasmon_eV": 12.12, "interband_onset_eV": null, "reflectance_percent": {"450 nm": 59, "550 nm": 62, "633 nm": 65, "650 nm": 65}, "permittivity_at_633_nm": {"ε1": -9.0, "ε2": 12}, "interband_ε2": {"0.5 eV": 92, "0.75 eV": 56, "1 eV": 31, "1.25 eV": 19, "1.5 eV": 15, "2 eV": 11, "3 eV": 6.0, "5 eV": 4.8}, "plasmonic_quality_−ε1/ε2_at_633_nm": 0.76, "colour_CIELAB": {"L*": 83, "a*": -1, "b*": 3, "C*": 3}, "sunlight_absorbed_by_an_opaque_piece_percent": 29, "daylight_through_a_10_nm_film_percent": 34, "width_of_hyperbolic_range_eV": 0.0, "absorption_of_a_small_sphere_in_water_um2_per_um3": {"400 to 700 nm": 28, "700 to 1350 nm": 4.3}, "mean_interband_ε2_from_800_to_2500_nm": 38}, "ground_state": {"method": "r²SCAN", "program": "dft", "energy_above_hull_meV_per_atom": 93, "magnetic_order": "none"}, "notes_on_the_results": {"notes": ["The free electrons' plasma energy is 5.13 eV (5.6 across c and 4.0 along c). The plasmon is given for light polarised across c, where the crystal conducts best. With the transitions between bands, the lowest plasmon lies at 12.12 eV, where that polarisation's ε₁ rises through zero and ε₂, with the free electrons' part, is 0.90.", "For light polarised across c, the ε₂ of the transitions between bands is already over 1 at 0.3 eV, the lowest energy that is looked at, so no onset is given. A clear window, in which it stays under 1 just above the plasmon, is looked for only where the plasmon lies under 5 eV.", "At 633 nm, depending on the polarisation, it reflects 64% across c and 66% along c, a contrast of 2 points.", "The absorption of a small sphere of it in water has no strong, clear peak between 0.5 and 5 eV, but rises to 97 μm² per μm³ by 5 eV. The sphere's plasmon needs ε₁ near −3.5 and a small ε₂.", "From 3.99 eV to 4.38 eV, ε₁ is negative for one polarisation and positive for another, and that is the widest of several such stretches. But to count as hyperbolic it has to be larger in size than ε₂ in both, and no such range is 0.05 eV wide. Within that stretch it comes nearest at 4.16 eV, where ε is −1.5 + 5.9i across c and 1.4 + 5.9i along c."]}, "run_times": {"this_property": ["r²SCAN single point with independent-particle optics (10 atoms, 294 k-points, 147-point k-mesh for the optics, 151 bands, k·p interpolation between the k-points): 3.4 min on 4 vCPUs (Intel Xeon)."]}}